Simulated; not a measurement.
{"formula": "IrBiP", "space_group": "P2_1/c", "property": "electronic permittivity and Born charges", "method": {"name": "HSE06 perturbation theory, with the ions held, on the structure from r²SCAN", "program": "dft", "known_error": "In our tests of HSE06 on 19 crystals without moments, the electronic permittivity was typically 2% from the measured one, and at worst 35% too low."}, "notes": ["The structure's stability wasn't tested in HSE06.", "The values leave out spin–orbit coupling.", "The remaining notes are on the crystal's structure and ground state.", "Without spin–orbit coupling, the gap in r²SCAN of a compound of Pb, Bi or Po can be far wider than the real one, as it is in PbTe and Bi₂Te₃."], "caution": "Some of these results are doubtful; see the notes after them.", "structure": {"cell": {"a": 6.415, "b": 6.31, "c": 6.387, "beta": 112.63}, "sites": [["Ir", "4e", 0.1953, 0.0253, 0.2001], ["Bi", "4e", 0.3444, 0.6243, 0.1426], ["P", "4e", 0.1435, 0.14, 0.8321]], "relaxed_in": "r²SCAN", "starting_structure": "a calculated one from the Open Quantum Materials Database"}, "values": {"electronic_permittivity": null, "refractive_index": null, "principal_refractive_indices": null, "birefringence": null, "reflectance_below_the_gap": null, "electronic_polarisability_Å3_per_formula_unit": null, "electronic_permittivity_tensor": null, "born_charges_e": null}, "ground_state": {"method": "r²SCAN", "program": "dft", "energy_above_hull_meV_per_atom": 9, "magnetic_order": "none"}, "notes_on_the_results": {"notes": ["The numbers that follow are only as calculated, and are too unsure to count as results. The response to a field didn't converge with the k-points of our usual mesh, and no finer one was run. The DFT code puts the error of ε∞ at 1.3.", "Electronic permittivity ε∞, with the ions held: 27.54 along b, and from 20.96 to 23.02 in the plane of a and c, with a mean of 23.84. Well below the gap and above the vibrations, the mean gives a refractive index of 4.883, and the birefringence is 0.670.", "Born charges in e, as means over directions: Ir −5.92 (principal values −6.66, −6.41 and −4.70), Bi +2.98 (principal values +2.69, +2.93 and +3.31), P +2.94 (principal values +1.87, +3.10 and +3.85).", "Where the gap without exact exchange is narrow or closed, as it is here, HSE06's electronic permittivity can be far off."]}, "run_times": {"this_property": ["HSE06 single point (12 atoms, 36 k-points): 23 s on 16 vCPUs (Intel Xeon).", "HSE06 DFPT permittivity and Born charges with their ground state (12 atoms, 36 k-points, 8×8×8 k-mesh for the field's response in a reduced basis, 18-point k-mesh for the exact exchange in that response): 24 min on 32 vCPUs (AMD EPYC).", "Together these used 13 vCPU-hours."]}}